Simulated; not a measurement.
{"defect": "interstitial C", "place": "0.7 Å into the amorphous SiO₂ from interface 2, 4H-SiC(11-20) under SiO₂", "stack": "SiO₂ on 4H-SiC(11-20)", "series": ["interstitial C in a stack of SiO₂ on 4H-SiC(11-20), by its depth at interface 2, 4H-SiC(11-20) under SiO₂"], "model": "The clean cell has 247 atoms and is 10.7 × 10.1 Å in the plane. It repeats 15 Å of 4H-SiC and 11 Å of amorphous SiO₂, with no vacuum. In the plane the 4H-SiC has r²SCAN's lattice constant (a = 3.078 Å). The film is one small, fully bonded network of about 2.2 g/cm³, which stands in for the glass. Interface 1 has seven Si–O, four C–Si and three C–O bonds to the film. Interface 2 has seven Si–O, five C–Si and two C–O bonds to the film. The cell is one of 48 networks that were annealed by switching bonds under a model of springs, with four H atoms on chosen sorts of site. The learned potential PET-MAD relaxed the lowest, and r²SCAN chose among eight for a low energy, a clean gap, a small field in the channel and a usual density. The cell was aged until 47 anneals and pushes with PET-MAD proposed nothing that r²SCAN put 0.01 eV lower. r²SCAN then relaxed its atoms and its period. A real interface has many local structures, and this is only one.", "method": "Plane-wave PAW DFT in our DFT code, with waves that fade out about a cutoff of 510 eV and end at 561, the one k-point (¼, ¼, ¼) and 0.01 eV of Gaussian smearing. The meta-GGA r²SCAN and the screened hybrid HSE06 each relaxed all the atoms, at a fixed lattice. The learned potential PET-MAD, which knows no charge, relaxed 80 starts near this site and proposed 24 forms. Rough neutral single points, and then the relaxed states' orbitals, suggested which charges could be stable with the Fermi level between about -1.6 and 4.7 eV on HSE06's scale below. No charge past ±4 was tried, nor past ±2 in a cell that differs from the clean one only by an O atom or an added H. r²SCAN relaxed the likeliest forms, and some that were built by rule, with the charge +2, +1, 0, −1 or −2. In each charge that it held, it also relaxed any new form among the lowest two that another learned potential found from those forms and 32 or more distortions. That search had two rounds, whose starts and forms are counted together, repeats included. The second had more and other distortions, and handed up to twice as many forms to r²SCAN. HSE06 relaxed the lowest of them and further starts, with the charge +2, +1, 0, −1 or −2. Each charge's lowest state was then solved again, in every functional, with a free spin and a search for lower electronic states. A charge counts only if it stays at the defect. Its periodic images are removed by this study's own solution of Komsa and Pasquarello's model, with a Gaussian charge and a fitted dipole between layers of calculated permittivity, lined up at the far atoms. As a check, HSE06 relaxed each state again in a cell of twice the area, without that search. A layer's band edges are calculated apart, in the same functional on a k-mesh, and lined up by the potential at its inner atoms. They are the bulk material's, and lack a thin layer's confinement, though a monolayer's are those of the lone sheet. A crystal's have r²SCAN's shift from spin–orbit coupling, which nothing else has, and a glass's lie in the tails of its bands. No energy has vibrations or temperature.", "known_errors": "Against 10 measured levels of dangling bonds at Si and SiC under SiO₂, HSE06 was 0.58 eV off on average (28% of the gap). That failed our check, as it did no better between like cases than predicting no change. On Si its +1/0 levels were on average 0.31 eV too low (28%), and its 0/−1 levels 0.13 eV too high (12%). On SiC those of a C adatom over a second-layer C, which may not be the measured centre, were 2.01 eV too high (62%). On the hollow site, which was tried afterwards, its +1/0 level was 0.43 eV too low (13%), and its 0/−1 level 0.92 eV too high (28%). Against 46 measured levels of main-group defects in bulk crystals, placed in the middle of such stacks' channels, HSE06 gave a value for 43, and was 0.13 eV off on average (7% of the gap). That missed our marks, but beat predicting no change between like cases. Against 24 measured levels of transition metals placed likewise, HSE06 was 0.18 eV off on average (13% of the gap). That passed our check. Against 9 measured levels in insulators, which are less surely assigned, HSE06 gave a value for 7, and was 0.54 eV off on average (8% of the insulator's calculated gap), mostly too low. That missed our marks, but beat predicting no change between like cases. Against 36 measured valence offsets at insulators, HSE06 was 0.73 eV off on average (36% of their size), mostly too low. That missed our marks, but beat predicting no change between like cases. HSE06's isotropic hyperfine couplings were a median of 22% from 9 measured ones. That missed our marks, but beat predicting no change between like cases. A 4×4 k-mesh moved r²SCAN's formation energies of seven defects by up to 0.03 eV (about 1%) in a stack on Si that is 12 Å wide, and a Si vacancy's by 0.18 eV (about 5%) in one of 11 Å. The search for forms had one round unless the method says two, and it can miss a lower one, above all in a glass. After one round, a harder search put some charge over 0.1 eV lower in r²SCAN in 18 of 70 random defects, by 0.55 eV on average (19% of those formation energies) and up to 1.3. After two, a third round did so in 8 of 50 others, by 0.47 eV on average (23% of those formation energies) and up to 1.0. A state with fewer than two unpaired electrons had our DFT code's light search for lower electronic states, and its standard one lowered none of 180 such states. In 139 defects, VASP's r²SCAN levels on the same structures differed by 0.02 eV on average (0.8% of the first layer's HSE06 gap).", "notes": ["The defect may have further levels in its own layer's wider gap, since a charge whose orbital lies in the bands of 4H-SiC can't be kept on it here.", "At a level outside the gap of 4H-SiC, one of the two charges would in time give its carrier to those bands. It stays at the defect here, since this thin cell's gap is wider or its own atoms hold it."], "conventions": "Edges, levels and orbitals count from each functional's own valence edge of 4H-SiC, where that layer comes nearest to the defect. A formation energy has the Fermi level there, and exchanges atoms with graphite. A solid element has its r²SCAN structure, a dense k-mesh, and no spin unless it's Cr, Mn, Fe, Co or Ni. Atoms keep their numbers in the clean stack. The near atoms' places count from the defect's centre, with z across the layers. Each is at its periodic image nearest that, so a bond may cross the cell's edge. An IAO charge is an atom's charge in our DFT code's intrinsic atomic orbitals. A distortion includes any shift of whole layers against each other, which so small a cell can exaggerate.", "band_edges_eV": {"HSE06": {"4H-SiC": {"valence": 0.0, "conduction": 3.13}, "amorphous SiO₂": {"valence": -2.12, "conduction": 5.35}}, "HISS": {"4H-SiC": {"valence": 0.0, "conduction": 3.67}, "amorphous SiO₂": {"valence": -2.44, "conduction": 6.1}}, "TASK": {"4H-SiC": {"valence": 0.0, "conduction": 2.96}, "amorphous SiO₂": {"valence": -1.94, "conduction": 6.56}}, "r²SCAN": {"4H-SiC": {"valence": 0.0, "conduction": 2.6}, "amorphous SiO₂": {"valence": -1.7, "conduction": 4.66}}, "G₀W₀ from HSE06, in the bulk crystal, on HSE06's scale, with no like correction to the defect's levels": {"known_error": "G₀W₀'s edges aren't shown to be better than the hybrids'. It has no vertex terms or vibrations, its gap of Si is 1.41 eV, or 26% over the 1.12 measured at room temperature, and a start from r²SCAN made seven crystals' gaps 6 to 15% narrower.", "4H-SiC": {"valence": -0.68, "conduction": 3.01}}}, "lowest held charges as the Fermi level rises through the gap of 4H-SiC": {"HSE06": ["+2", "0", "−1"], "HISS": ["+2", "0", "−1"], "TASK": ["+2", "0"], "r²SCAN": ["+2", "0"]}, "charge_transition_levels": [{"charges": "+2/+1", "eV": {"HSE06": 1.72, "HISS": 2.03, "TASK": 1.33, "r²SCAN": 1.23}, "against 4H-SiC": {"in the gap": ["HSE06", "HISS", "TASK", "r²SCAN"]}, "in_HSE06": {"both_charges_can_be_the_lowest": false, "mass_weighted_distortion_angstrom_root_u": 5.4, "note": "The two charges differ in their bonds, so the distortion and any relaxation energy include that rebonding, which may have a barrier.", "from the edges of 4H-SiC, eV": {"over_valence": 1.72, "under_conduction": 1.41}, "from the edges of amorphous SiO₂, eV": {"over_valence": 3.84, "under_conduction": 3.63}, "at the fixed atoms of charge +2": {"vertical_level_eV": 2.96, "relaxation_energy_eV": 1.24}, "eV in a cell of twice the area": 1.83}}, {"charges": "+2/0", "eV": {"HSE06": 1.03, "HISS": 1.28, "TASK": 0.73, "r²SCAN": 0.64}, "against 4H-SiC": {"in the gap": ["HSE06", "HISS", "TASK", "r²SCAN"]}, "in_HSE06": {"both_charges_can_be_the_lowest": true, "mass_weighted_distortion_angstrom_root_u": 6.7, "note": "The two charges differ in their bonds, so the distortion and any relaxation energy include that rebonding, which may have a barrier.", "from the edges of 4H-SiC, eV": {"over_valence": 1.03, "under_conduction": 2.1}, "from the edges of amorphous SiO₂, eV": {"over_valence": 3.15, "under_conduction": 4.32}, "eV in a cell of twice the area": 1.09}}, {"charges": "+1/0", "eV": {"HSE06": 0.34, "HISS": 0.52, "TASK": 0.12, "r²SCAN": 0.04}, "against 4H-SiC": {"in the gap": ["HSE06", "HISS", "TASK", "r²SCAN"]}, "in_HSE06": {"both_charges_can_be_the_lowest": false, "mass_weighted_distortion_angstrom_root_u": 1.7, "from the edges of 4H-SiC, eV": {"over_valence": 0.34, "under_conduction": 2.8}, "from the edges of amorphous SiO₂, eV": {"over_valence": 2.46, "under_conduction": 5.01}, "at the fixed atoms of charge +1": {"vertical_level_eV": 1.5, "relaxation_energy_eV": 1.16}, "at the fixed atoms of charge 0": {"vertical_level_eV": -0.04}, "eV in a cell of twice the area": 0.35}}, {"charges": "0/−1", "eV": {"HSE06": 3.11, "HISS": 3.41, "TASK": 3.18, "r²SCAN": 2.62}, "against 4H-SiC": {"in the gap": ["HSE06", "HISS"], "over the conduction edge": ["TASK", "r²SCAN"]}, "in_HSE06": {"both_charges_can_be_the_lowest": true, "mass_weighted_distortion_angstrom_root_u": 6.4, "note": "The two charges differ in their bonds, so the distortion and any relaxation energy include that rebonding, which may have a barrier.", "from the edges of 4H-SiC, eV": {"over_valence": 3.11, "under_conduction": 0.03}, "from the edges of amorphous SiO₂, eV": {"over_valence": 5.23, "under_conduction": 2.24}, "at the fixed atoms of charge −1": {"vertical_level_eV": 1.91, "relaxation_energy_eV": 1.2}, "eV in a cell of twice the area": 3.11}}, {"charges": "−1/−2", "eV": {"HSE06": 4.12, "HISS": 4.8, "TASK": 3.92}, "against 4H-SiC": {"over the conduction edge": ["HSE06", "HISS", "TASK"]}, "in_HSE06": {"both_charges_can_be_the_lowest": true, "mass_weighted_distortion_angstrom_root_u": 1.6, "from the edges of 4H-SiC, eV": {"over_valence": 4.12, "under_conduction": -0.99}, "from the edges of amorphous SiO₂, eV": {"over_valence": 6.24, "under_conduction": 1.23}, "at the fixed atoms of charge −2": {"vertical_level_eV": 3.54, "relaxation_energy_eV": 0.59}, "eV in a cell of twice the area": 4.14}}], "U = E(q+1) + E(q−1) − 2E(q), in eV, by q": {"+1": {"HSE06": -1.38, "HISS": -1.51, "TASK": -1.21, "r²SCAN": -1.19}, "0": {"HSE06": 2.77, "HISS": 2.89, "TASK": 3.06, "r²SCAN": 2.58}, "−1": {"HSE06": 1.01, "HISS": 1.39, "TASK": 0.74}}, "charge_states": [{"charge": "+2", "formation_energy_eV": {"HSE06": -0.58, "HISS": -1.03, "r²SCAN": 0.16}, "in_HSE06": {"net_spin_moment_mu_B": 0, "atoms": [{"atom": "C248", "bonds_angstrom": {"O199": 1.135, "C6": 1.355}, "bond_angles_degrees": [164.4], "iao_charge": 0.55}, {"atom": "C6", "bonds_angstrom": {"C248": 1.355, "Si5": 1.942, "Si19": 1.946, "Si7": 1.968}, "bond_angles_degrees": [97.5, 99.1, 109.4, 109.4, 111.7, 128.1], "iao_charge": -0.81, "iao_charge_in_the_clean_stack": -0.63}, {"atom": "O199", "bonds_angstrom": {"C248": 1.135}, "iao_charge": -0.18, "iao_charge_in_the_clean_stack": -0.65}, {"atom": "Si175", "bonds_angstrom": {"O234": 1.59, "O235": 1.631, "O226": 1.81, "C12": 1.831}, "bond_angles_degrees": [103.1, 107.1, 107.2, 108.7, 109.2, 121.0], "iao_charge": 1.62, "iao_charge_in_the_clean_stack": 1.66}], "new_bonds_angstrom": {"C6–C248": 1.36, "Si175–O226": 1.81, "O199–C248": 1.14}, "broken_bonds_angstrom": {"C6–O199": 2.47, "Si175–O199": 3.14}, "largest_move_of_a_host_atom_angstrom": {"within 5 Å": 1.14, "beyond": 0.23}, "included_correction_for_periodic_images_eV": 0.46, "near_atoms_angstrom": {"C248": [0.1, 0.34, 0.14], "O199": [0.0, 0.2, -0.98], "C6": [0.43, 0.21, 1.44], "Si5": [0.46, -1.73, 1.51], "O235": [-2.47, -0.06, 0.21], "O202": [1.35, -2.15, 0.2], "O247": [-0.28, 2.56, 0.18], "Si7": [2.28, 0.88, 1.36], "O228": [2.8, 0.01, 0.07], "Si175": [-2.29, -1.67, 0.05], "C12": [-1.3, -2.25, 1.48], "O234": [-1.85, -2.01, -1.44], "Si19": [-0.51, 0.89, 3.0], "Si182": [2.89, -1.63, -0.09], "Si186": [-0.19, 3.28, -1.3], "Si15": [-3.13, 0.86, 1.44], "O229": [-0.05, 2.44, -2.65], "O226": [-3.92, -2.45, 0.18]}}, "change of HSE06's formation energy in a cell of twice the area, eV": -0.12, "higher_forms_without_the_electronic_search": {"r²SCAN": [{"eV_higher": 0.27, "net_spin_moment_mu_B": 0, "new_bonds_angstrom": {"Si5–C248": 1.91, "C6–O247": 1.32, "C6–C248": 1.42, "Si7–C248": 1.92, "Si19–C248": 1.91}, "broken_bonds_angstrom": {"Si1–O247": 2.34, "Si5–C6": 2.72, "C6–Si7": 2.56, "C6–Si19": 2.86}}, {"eV_higher": 0.31, "net_spin_moment_mu_B": 0, "new_bonds_angstrom": {"C6–C248": 1.42, "O199–C248": 1.28, "O247–C248": 1.32}, "broken_bonds_angstrom": {"Si1–O247": 2.34, "C6–O199": 2.37}}]}}, {"charge": "+1", "formation_energy_eV": {"HSE06": 1.14, "HISS": 1.0, "r²SCAN": 1.39}, "in_HSE06": {"net_spin_moment_mu_B": 1, "atoms": [{"atom": "C248", "bonds_angstrom": {"O199": 1.181, "C6": 1.446, "Si175": 2.086}, "bond_angles_degrees": [109.3, 109.9, 140.1], "iao_charge": 0.24}, {"atom": "O199", "bonds_angstrom": {"C248": 1.181}, "iao_charge": -0.21, "iao_charge_in_the_clean_stack": -0.65}, {"atom": "C6", "bonds_angstrom": {"C248": 1.446, "Si7": 1.905, "Si5": 1.913, "Si19": 1.932}, "bond_angles_degrees": [89.8, 106.4, 107.6, 110.0, 111.9, 128.3], "iao_charge": -0.82, "iao_charge_in_the_clean_stack": -0.63}, {"atom": "Si175", "bonds_angstrom": {"O234": 1.583, "O235": 1.609, "C12": 1.829, "C248": 2.086}, "bond_angles_degrees": [84.0, 97.4, 109.8, 113.2, 118.8, 123.0], "iao_charge": 1.54, "iao_charge_in_the_clean_stack": 1.66}], "new_bonds_angstrom": {"C6–C248": 1.45, "Si175–C248": 2.09, "O199–C248": 1.18}, "broken_bonds_angstrom": {"C6–O199": 2.47, "Si175–O199": 2.72}, "largest_move_of_a_host_atom_angstrom": {"within 5 Å": 1.29, "beyond": 0.13}, "hirshfeld_spins": {"O199": 0.35, "C248": 0.19, "Si175": 0.14, "C6": 0.09}, "hyperfine_couplings_MHz": [{"atom": "O199", "isotope": "O-17", "isotropic": -34.4, "principal_values": [-165.0, 27.7, 34.1]}, {"atom": "Si175", "isotope": "Si-29", "isotropic": -105.4, "principal_values": [-151.0, -83.1, -82.3]}, {"atom": "C6", "isotope": "C-13", "isotropic": 40.5, "principal_values": [26.6, 27.8, 67.1]}, {"atom": "C248", "isotope": "C-13", "isotropic": 10.7, "principal_values": [-16.4, -7.2, 55.7]}], "localised_orbitals": [{"eV": 1.01, "spin": "down", "filling": 0.0, "share_on_the_near_atoms": 0.9, "largest_shares": {"O199": 0.31, "C248": 0.21, "Si175": 0.13, "C6": 0.09}}, {"eV": 3.22, "spin": "up", "filling": 0.0, "share_on_the_near_atoms": 0.65, "largest_shares": {"C248": 0.26, "O199": 0.13, "C6": 0.05, "Si19": 0.04}}], "included_correction_for_periodic_images_eV": 0.11, "near_atoms_angstrom": {"C248": [0.02, 0.04, 0.07], "O199": [0.36, 0.3, -1.03], "C6": [0.47, 0.17, 1.44], "Si175": [-1.63, -1.23, -0.01], "Si5": [0.52, -1.74, 1.6], "O235": [-2.48, 0.13, 0.14], "O202": [1.36, -2.19, 0.26], "O247": [-0.33, 2.57, 0.2], "Si7": [2.24, 0.87, 1.36], "O228": [2.83, -0.01, 0.1], "C12": [-1.25, -2.21, 1.49], "O234": [-1.75, -1.87, -1.45], "Si19": [-0.5, 0.86, 2.96], "Si182": [2.89, -1.65, -0.05], "Si186": [-0.23, 3.28, -1.27], "Si15": [-3.15, 0.9, 1.45], "O229": [-0.1, 2.47, -2.65]}}, "change of HSE06's formation energy in a cell of twice the area, eV": -0.01, "higher_forms_without_the_electronic_search": {"HSE06": [{"eV_higher": 0.08, "net_spin_moment_mu_B": 1, "new_bonds_angstrom": {"Si5–C248": 1.91, "C6–C248": 1.41, "Si7–C248": 1.9, "Si19–C248": 1.91}, "broken_bonds_angstrom": {"Si5–C6": 2.58, "C6–Si7": 2.39, "C6–Si19": 2.99}}], "r²SCAN": [{"eV_higher": 0.11, "net_spin_moment_mu_B": 1, "new_bonds_angstrom": {"Si5–C248": 1.91, "C6–C248": 1.41, "Si7–C248": 1.9, "Si19–C248": 1.91}, "broken_bonds_angstrom": {"Si5–C6": 2.59, "C6–Si7": 2.39, "C6–Si19": 3.0}}, {"eV_higher": 0.22, "net_spin_moment_mu_B": 1, "new_bonds_angstrom": {"C6–C248": 1.46, "O199–C248": 1.32, "O247–C248": 1.5}, "broken_bonds_angstrom": {"C6–O199": 2.42}}, {"eV_higher": 0.34, "net_spin_moment_mu_B": 1, "new_bonds_angstrom": {"C6–C248": 1.46, "O199–C248": 1.34, "O247–C248": 1.44}, "broken_bonds_angstrom": {"C6–O199": 2.41}}, {"eV_higher": 1.53, "net_spin_moment_mu_B": 1, "new_bonds_angstrom": {"Si5–C248": 1.86, "C6–C248": 1.33, "O199–C248": 1.3}, "broken_bonds_angstrom": {"Si5–C6": 2.68, "C6–O199": 2.43}}]}}, {"charge": "0", "formation_energy_eV": {"HSE06": 1.48, "HISS": 1.52, "r²SCAN": 1.43}, "in_HSE06": {"net_spin_moment_mu_B": 0, "atoms": [{"atom": "C248", "bonds_angstrom": {"O199": 1.209, "C6": 1.524, "Si175": 1.887}, "bond_angles_degrees": [110.5, 124.4, 125.1], "iao_charge": 0.11}, {"atom": "C6", "bonds_angstrom": {"C248": 1.524, "Si7": 1.861, "Si5": 1.885, "Si19": 1.895}, "bond_angles_degrees": [88.5, 107.0, 107.3, 109.9, 112.2, 128.7], "iao_charge": -0.89, "iao_charge_in_the_clean_stack": -0.63}, {"atom": "O199", "bonds_angstrom": {"C248": 1.209}, "iao_charge": -0.42, "iao_charge_in_the_clean_stack": -0.65}, {"atom": "Si175", "bonds_angstrom": {"O234": 1.603, "O235": 1.632, "C12": 1.872, "C248": 1.887}, "bond_angles_degrees": [91.6, 102.0, 110.6, 115.2, 115.5, 118.6], "iao_charge": 1.47, "iao_charge_in_the_clean_stack": 1.66}], "new_bonds_angstrom": {"C6–C248": 1.52, "Si175–C248": 1.89, "O199–C248": 1.21}, "broken_bonds_angstrom": {"C6–O199": 2.43, "Si175–O199": 2.76}, "largest_move_of_a_host_atom_angstrom": {"within 5 Å": 1.38, "beyond": 0.14}, "included_correction_for_periodic_images_eV": 0.0, "near_atoms_angstrom": {"C248": [0.0, 0.0, 0.0], "O199": [0.52, 0.49, -0.97], "C6": [0.48, 0.18, 1.44], "Si175": [-1.5, -1.14, -0.06], "Si5": [0.52, -1.7, 1.6], "O235": [-2.52, 0.12, 0.13], "O202": [1.38, -2.2, 0.28], "O247": [-0.38, 2.62, 0.24], "Si7": [2.21, 0.85, 1.35], "O228": [2.89, -0.02, 0.14], "C12": [-1.25, -2.19, 1.47], "O234": [-1.76, -1.87, -1.46], "Si19": [-0.48, 0.85, 2.93], "Si182": [2.9, -1.65, -0.03], "Si186": [-0.24, 3.25, -1.26], "Si15": [-3.15, 0.88, 1.43], "O229": [-0.12, 2.48, -2.66]}}, "change of HSE06's formation energy in a cell of twice the area, eV": 0.01, "higher_forms_without_the_electronic_search": {"r²SCAN": [{"eV_higher": 1.24, "net_spin_moment_mu_B": 0, "new_bonds_angstrom": {"Si5–C248": 1.86, "C6–C248": 1.46, "Si7–C248": 1.88, "Si19–C248": 1.85}, "broken_bonds_angstrom": {"Si5–C6": 2.66, "C6–Si19": 3.04}}, {"eV_higher": 1.86, "net_spin_moment_mu_B": 0, "new_bonds_angstrom": {"C6–C248": 1.47, "O199–C248": 1.35}, "broken_bonds_angstrom": {"C6–O199": 2.33}}]}}, {"charge": "−1", "formation_energy_eV": {"HSE06": 4.59, "HISS": 4.94, "r²SCAN": 4.05}, "in_HSE06": {"net_spin_moment_mu_B": 1, "atoms": [{"atom": "C248", "bonds_angstrom": {"O199": 1.339, "C6": 1.5, "Si175": 1.822}, "bond_angles_degrees": [113.5, 120.0, 126.3], "iao_charge": -0.14}, {"atom": "C6", "bonds_angstrom": {"C248": 1.5, "Si7": 1.838, "Si5": 1.869, "Si19": 1.887}, "bond_angles_degrees": [91.7, 108.6, 109.6, 110.5, 112.0, 122.1], "iao_charge": -0.85, "iao_charge_in_the_clean_stack": -0.63}, {"atom": "O199", "bonds_angstrom": {"C248": 1.339, "Si186": 1.737}, "bond_angles_degrees": [129.0], "iao_charge": -0.59, "iao_charge_in_the_clean_stack": -0.65}, {"atom": "Si175", "bonds_angstrom": {"O234": 1.613, "O235": 1.64, "C248": 1.822, "C12": 1.898}, "bond_angles_degrees": [95.7, 103.0, 106.9, 115.2, 116.0, 118.7], "iao_charge": 1.47, "iao_charge_in_the_clean_stack": 1.66}], "new_bonds_angstrom": {"C6–C248": 1.5, "Si175–C248": 1.82, "Si186–O199": 1.74, "O199–C248": 1.34}, "broken_bonds_angstrom": {"C6–O199": 2.53, "Si175–O199": 2.75}, "largest_move_of_a_host_atom_angstrom": {"within 5 Å": 1.48, "beyond": 0.31}, "hirshfeld_spins": {"C248": 0.47, "O199": 0.13}, "hyperfine_couplings_MHz": [{"atom": "C248", "isotope": "C-13", "isotropic": 76.9, "principal_values": [10.4, 11.6, 208.8]}, {"atom": "Si19", "isotope": "Si-29", "isotropic": -120.4, "principal_values": [-133.9, -113.8, -113.4]}, {"atom": "O199", "isotope": "O-17", "isotropic": -29.4, "principal_values": [-67.1, -12.0, -9.1]}, {"atom": "Si175", "isotope": "Si-29", "isotropic": 43.9, "principal_values": [36.0, 45.8, 50.0]}], "localised_orbitals": [{"eV": 2.36, "spin": "up", "filling": 1.0, "share_on_the_near_atoms": 0.9, "largest_shares": {"C248": 0.44, "O199": 0.14, "C6": 0.07}}], "included_correction_for_periodic_images_eV": 0.14, "near_atoms_angstrom": {"C248": [-0.14, 0.16, 0.08], "O199": [0.17, 0.95, -0.95], "C6": [0.46, 0.21, 1.46], "Si175": [-1.5, -1.04, -0.07], "Si5": [0.52, -1.66, 1.56], "O202": [1.39, -2.22, 0.27], "O235": [-2.71, 0.06, 0.08], "Si7": [2.18, 0.85, 1.38], "O247": [-0.55, 2.69, 0.48], "O228": [2.79, -0.01, 0.11], "C12": [-1.25, -2.17, 1.43], "Si186": [-0.21, 2.63, -1.19], "O234": [-1.73, -1.79, -1.48], "Si19": [-0.48, 0.89, 2.94], "Si182": [2.89, -1.63, -0.04], "Si15": [-3.19, 0.86, 1.42], "O229": [-0.05, 2.37, -2.83]}}, "change of HSE06's formation energy in a cell of twice the area, eV": 0.0, "higher_forms_without_the_electronic_search": {"r²SCAN": [{"eV_higher": 0.84, "net_spin_moment_mu_B": 1, "new_bonds_angstrom": {"Si5–Si175": 2.17, "Si5–O199": 1.6, "Si5–C248": 1.91, "C6–C12": 1.56, "C6–C18": 1.52, "C6–C248": 1.54, "Si7–C248": 1.89, "Si19–C248": 1.89, "Si186–O199": 1.74}, "broken_bonds_angstrom": {"Si5–C6": 2.63, "Si5–C12": 3.04, "Si5–C18": 3.88, "C6–Si7": 3.06, "C6–Si19": 2.62, "C6–O199": 4.11, "Si175–O199": 3.33}}, {"eV_higher": 2.84, "net_spin_moment_mu_B": 1, "new_bonds_angstrom": {"Si1–C6": 2.03, "Si5–C248": 1.79, "C6–C248": 1.42, "O199–C248": 1.41}, "broken_bonds_angstrom": {"Si5–C6": 2.85, "C6–O199": 2.54}}]}}, {"charge": "−2", "formation_energy_eV": {"HSE06": 8.71, "HISS": 9.74}, "in_HSE06": {"net_spin_moment_mu_B": 0, "atoms": [{"atom": "C248", "bonds_angstrom": {"O199": 1.389, "C6": 1.493, "Si175": 1.76}, "bond_angles_degrees": [118.2, 118.7, 122.8], "iao_charge": -0.37}, {"atom": "C6", "bonds_angstrom": {"C248": 1.493, "Si7": 1.814, "Si5": 1.837, "Si19": 1.866}, "bond_angles_degrees": [89.5, 109.0, 112.2, 113.3, 113.4, 116.9], "iao_charge": -0.84, "iao_charge_in_the_clean_stack": -0.63}, {"atom": "O199", "bonds_angstrom": {"C248": 1.389, "Si186": 1.699}, "bond_angles_degrees": [126.8], "iao_charge": -0.65, "iao_charge_in_the_clean_stack": -0.65}, {"atom": "Si175", "bonds_angstrom": {"O234": 1.634, "O235": 1.667, "C248": 1.76, "C12": 1.914}, "bond_angles_degrees": [101.6, 101.8, 102.2, 113.7, 117.2, 120.6], "iao_charge": 1.4, "iao_charge_in_the_clean_stack": 1.66}], "new_bonds_angstrom": {"C6–C248": 1.49, "Si175–C248": 1.76, "Si186–O199": 1.7, "O199–C248": 1.39}, "broken_bonds_angstrom": {"C6–O199": 2.53, "Si175–O199": 2.72}, "largest_move_of_a_host_atom_angstrom": {"within 5 Å": 1.45, "beyond": 0.32}, "localised_orbitals": [{"eV": 3.64, "spin": "both", "filling": 1.0, "share_on_the_near_atoms": 0.81, "largest_shares": {"C248": 0.36, "O199": 0.09, "Si175": 0.07, "C6": 0.06}}], "included_correction_for_periodic_images_eV": 0.45, "near_atoms_angstrom": {"C248": [-0.24, 0.19, 0.18], "O199": [0.15, 0.97, -0.91], "C6": [0.47, 0.21, 1.49], "Si175": [-1.54, -0.98, -0.05], "Si5": [0.5, -1.62, 1.48], "O202": [1.41, -2.25, 0.25], "Si7": [2.17, 0.83, 1.38], "O228": [2.78, -0.01, 0.1], "O247": [-0.57, 2.76, 0.49], "Si186": [-0.21, 2.6, -1.17], "O234": [-1.72, -1.75, -1.48], "O235": [-2.89, 0.0, -0.01], "C12": [-1.27, -2.16, 1.43], "Si19": [-0.47, 0.9, 2.95], "Si182": [2.89, -1.63, -0.04], "Si15": [-3.18, 0.85, 1.38], "O229": [-0.03, 2.35, -2.83]}}, "change of HSE06's formation energy in a cell of twice the area, eV": 0.02}], "to_add_to_HSE06's_formation_energies_eV": {"with C from 4H-SiC that is in equilibrium with the element Si": 0.55}, "agreement_of_the_functionals": {"formation_energies_of_one_sign": "4 of 5"}, "run_times": ["r²SCAN relaxation in our DFT code, 33 runs (247 to 248 atoms): 31 to 631 s each on 16 vCPUs (AMD EPYC, AMD EPYC 9755, Intel Xeon, Intel Xeon 6975P-C, Intel Xeon Platinum 8375C).", "search of the defect's forms with the learned potential PET-MAD, 2 runs (248 atoms): 501 to 536 s each on 16 vCPUs (AMD EPYC).", "r²SCAN single point with a search for lower states in our DFT code, 7 runs (247 to 248 atoms): 78 to 500 s each on 16 vCPUs (AMD EPYC, AMD EPYC 9755, Intel Xeon, Intel Xeon 6975P-C).", "r²SCAN rough single points on the proposed forms in our DFT code, 4 runs (248 atoms): 69 to 135 s each on 16 vCPUs (AMD EPYC, Intel Xeon).", "relaxations with a learned potential, and not DFT, 9 runs (248 atoms): 7 to 18 s each on one shared H100.", "HSE06 relaxation in our DFT code, 7 runs (247 to 248 atoms): 182 to 1,156 s each on 16 vCPUs (AMD EPYC, Intel Xeon, Intel Xeon 6975P-C).", "HSE06 single point with a search for lower states in our DFT code (247 atoms): 29 s on one H200.", "HSE06 single point with a search for lower states in our DFT code, 5 runs (248 atoms): 592 to 2,395 s each on 16 vCPUs (AMD EPYC, Intel Xeon, Intel Xeon 6975P-C).", "HISS single point with a search for lower states in our DFT code, 5 runs (248 atoms): 41 to 70 s each on one H100.", "HISS single point with a search for lower states in our DFT code (247 atoms): 47 s on one H200.", "TASK single point with a search for lower states in our DFT code, 5 runs (248 atoms): 11 to 14 s each on one H100.", "TASK single point with a search for lower states in our DFT code (247 atoms): 69 s on 16 vCPUs (AMD EPYC).", "HSE06 single point with a search for lower states in our DFT code, 5 runs (248 atoms): 26 to 40 s each on one H100.", "r²SCAN relaxation in our DFT code (247 atoms): 19 s on one H100.", "HSE06 relaxation in our DFT code (494 atoms): 749 s on 32 vCPUs (AMD EPYC).", "HSE06 relaxation in our DFT code, 5 runs (495 atoms): 33 to 58 s each on one H100."]}